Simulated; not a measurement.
{"title": "On CuCl₂(001), one Cu atom takes 1 OH in exchange for the surface's halide", "sort": "ligand exchange", "process": "A model of a step in thermal atomic layer etching. Materials and reagents are varied systematically, so this pair needn't be a known or workable etch.", "surface": "CuCl₂(001). The reacting atom is one of the top Cu atoms, chosen for its low coordination. It starts with 4 Cl as neighbours, of which no Cl is terminal.", "notation": "Each energy is that of its equation's right side less the left, so it's negative where energy is released. What isn't in square brackets is a gas.", "series": [{"series": "On chlorides, heavier halides and chlorinated surfaces, a metal atom takes 1 OH in exchange for the surface's halide", "what_changes": "the surface", "here": "CuCl₂(001)"}, {"series": "On CuCl₂(001), one Cu atom takes 1 of an anionic ligand in exchange for the surface's halide", "what_changes": "the ligand", "here": "OH"}, {"series": "On CuCl₂(001), one Cu atom takes one OH after another", "what_changes": "their number", "here": 1}], "method": {"slab": "The slab was cut from the crystal, at r²SCAN+rVV10's lattice, as a stoichiometric and nonpolar one whose ending the learned potential PET-MAD chose. Both its sides were relaxed in r²SCAN+rVV10 before its lowest atoms were held. Its ions start in high spin, all parallel. The searches for lower electronic states keep that order, and no Hubbard U is used. For this record DFT relaxed all but the 30 held atoms of the slab's 90 (Cu₃₀Cl₆₀), in a periodic cell of 13.04 by 13.04 Å at 101° (1.67 nm²) that is 27.5 Å high.", "dft": "Plane-wave PAW DFT in our DFT code, with a cutoff of 570 eV (around which the plane waves fade out), the Γ point alone, Gaussian smearing of 0.02 eV and a dipole correction. Each gas is one molecule in a box, at the same cutoff. Structures were converged on r²SCAN+rVV10's own forces, to 0.03 eV/Å unless a doubt says otherwise, by our optimiser, in which a learned potential only chooses the next point. Each energy is then a single point with a search for lower electronic states, magnetic ones included. The values in HSE06-D3(BJ), rev-vdW-DF2 and RPBE are such single points on r²SCAN+rVV10's structures, and not those methods' own minima or saddles. RPBE has no dispersion term, so can put a state that dispersion binds, as it does a large adsorbed molecule, far too high.", "search": "Each changed surface was searched with the potential PET-MAD-S 1.6, learned from r²SCAN without spin, with D3(BJ) added, in 144 to 480 relaxations from random starts, short hot dynamics, ligands placed anew and hops of anions. The lowest forms were then annealed and ranked again by a second learned potential, for further starts. Only forms in which every ligand is whole and bonded to the reacting atom, and no other metal atom has moved by over 1.6 Å, were counted. Those counts include a deeper search, from new starts and with more moves of anions, for the surface without its Cu atom and 2 Cl. The vacancy was also searched without the limit on moves, which gained 0.1 eV at most. Molecules' shapes and spins were searched with the learned potential OrbMol-v2. DFT relaxed the lowest one or few of each, and its own lowest is given. A lower form may exist.", "crystal": "The bulk crystal is CuCl₂ in the space group C2/m, relaxed in r²SCAN+rVV10, with a 7×7×4 mesh of k-points. It starts as a ferromagnet, and its largest moment in μB ends at 0.7 in HSE06-D3(BJ), 0.5 in RPBE, 0.5 in rev-vdW-DF2 and 0.6 in r²SCAN+rVV10."}, "known_errors": ["This sort missed our check against the temperatures at which chlorosilanes and TiCl₄ begin to etch fluoride powders, which tests only an order. Over 17 cases, the energy of an atom's whole removal from one flat face in r²SCAN+rVV10 put 28 of 38 like pairs (74%) in the measured order, where the mark was 75% and chance gives 50%. Those cases rest on seven slabs, and no other ligand or sort of surface was tested.", "A search with twice the effort and another seed led DFT to a form of one of the changed surfaces over 0.1 eV lower in 11 of 46 repeated cases (by up to 1.33 eV). Those repeats were made without any deeper search. On halides, slabs with 1.5 to 2.1 times the atoms changed 12 cases' energies by 0.076 eV on average (2.1% of their mean size), and by at most 0.22. VASP, on the same structures and where it found the same total moments, changed 26 cases' energies by 0.035 eV on average (1.3% of their mean size), and by at most 0.18. A finer k-mesh changed 24 cases' energies by 0.007 eV on average (0.2% of their mean size), and by at most 0.08.", "With two or more ligands on the atom, one search alone can miss a far lower form. ", "Molecules and crystals passed our check of the changes between like cases, against measured or tabulated enthalpies, which include the vibrations that these energies lack. r²SCAN+rVV10's mean errors, with their shares of the enthalpies' mean size, were 0.17 eV (5%) for 19 sublimations of halides, 0.10 eV (9%) for 13 gaseous dimers and adducts, 0.31 eV (33%) for 9 gas reactions that each exchange two to four F for Cl (half of it from InF₃ alone) and 0.33 eV (35%) for 4 reactions that form gaseous acetylacetonates. In the first two groups its values mostly lie above the enthalpies. On r²SCAN+rVV10's structures the four shares were 4, 8, 50 and 52% in HSE06-D3(BJ); 11, 10, 39 and 46% in rev-vdW-DF2; 43, 42, 41 and 53% in RPBE; 4, 5, 35 and 24% in ωB97M-V.", "Energies are electronic ones, extrapolated to no smearing, with no zero-point, thermal or entropy terms and no spin–orbit coupling. They hold for this slab and coverage, and the slab's size wasn't varied for this case.", "These are differences between minima. No barrier was calculated, nor any decomposition of the ligands, and each gas is the one written molecule, though some would condense or form larger ones."], "values": [{"quantity": "energy to take up the last ligand from its acid", "definition": "[the starting surface] + H₂O → [the surface with 1 OH on its Cu atom and 1 Cl fewer] + HCl", "eV": {"r²SCAN+rVV10": 0.47, "HSE06-D3(BJ)": 0.56, "rev-vdW-DF2": 0.49, "RPBE": 0.34}, "agreement": "The 3 methods with dispersion agree on the sign, and span 0.09 eV, or 19% of r²SCAN+rVV10's value. RPBE, without dispersion, has the same sign as r²SCAN+rVV10."}, {"quantity": "energy for the atom to leave with its ligands", "definition": "[the surface with 1 OH on its Cu atom and 1 Cl fewer] → [the surface without its Cu atom and 2 Cl] + CuCl(OH)", "eV": {"r²SCAN+rVV10": 3.84, "HSE06-D3(BJ)": 3.96, "rev-vdW-DF2": 3.01, "RPBE": 1.65}, "agreement": "The 3 methods with dispersion agree on the sign, and span 0.95 eV, or 25% of r²SCAN+rVV10's value. RPBE, without dispersion, has the same sign as r²SCAN+rVV10."}, {"quantity": "energy for the atom to leave as its plain halide", "definition": "[the starting surface] → [the surface without its Cu atom and 2 Cl] + CuCl₂", "eV": {"r²SCAN+rVV10": 3.57, "HSE06-D3(BJ)": 3.71, "rev-vdW-DF2": 2.79, "RPBE": 1.26}, "agreement": "The 3 methods with dispersion agree on the sign, and span 0.92 eV, or 26% of r²SCAN+rVV10's value. RPBE, without dispersion, has the same sign as r²SCAN+rVV10."}, {"quantity": "energy of the whole removal from this site", "definition": "[the starting surface] + H₂O → [the surface without its Cu atom and 2 Cl] + CuCl(OH) + HCl", "eV": {"r²SCAN+rVV10": 4.32, "HSE06-D3(BJ)": 4.53, "rev-vdW-DF2": 3.5, "RPBE": 1.98}, "agreement": "The 3 methods with dispersion agree on the sign, and span 1.03 eV, or 24% of r²SCAN+rVV10's value. RPBE, without dispersion, has the same sign as r²SCAN+rVV10."}, {"quantity": "energy of the whole removal from the bulk crystal", "definition": "[one Cu atom's share of the bulk crystal] + H₂O → CuCl(OH) + HCl", "eV": {"r²SCAN+rVV10": 2.76, "HSE06-D3(BJ)": 2.93, "rev-vdW-DF2": 2.28, "RPBE": 1.26}, "agreement": "The 3 methods with dispersion agree on the sign, and span 0.65 eV, or 24% of r²SCAN+rVV10's value. RPBE, without dispersion, has the same sign as r²SCAN+rVV10."}], "notes": ["In 3 of the slabs the program warned of a lower magnetic state than the order that is kept.", "In RPBE and rev-vdW-DF2 a slab has next to no gap where r²SCAN+rVV10 gives it one, so those values are less sure.", "HSE06-D3(BJ)'s values are less sure, since the program warned of the surface without its Cu atom and 2 Cl (lower energy magnetic state).", "rev-vdW-DF2's values are less sure, since the program warned of the starting surface, the surface with 1 OH on its Cu atom and 1 Cl fewer, the surface without its Cu atom and 2 Cl and CuCl₂ (lower energy magnetic state, fractionally occupied shell).", "RPBE's values are less sure, since the program warned of the starting surface, the surface with 1 OH on its Cu atom and 1 Cl fewer, the surface without its Cu atom and 2 Cl and CuCl₂ (lower energy magnetic state, changed orbitals)."], "states": {"about": "All of these are r²SCAN+rVV10's, unless a key names another method. An atom's number is its place in the cell, and a bonded neighbour is any atom within about 1.3 times the sum of the covalent radii. Atoms' moments are Hirshfeld's. A slab's gap and edges are those of the whole thin slab at its k-points, surface states and underside included, so they aren't the material's own. Where a molecule has no bound empty level, its LUMO is a state of its box. The dipole is the whole cell's, and is positive where its positive end is on top. Numbers differ from state to state. Positions are those of the reacting atom, its ligands and their bonded neighbours, or of the atoms around a vacancy, with the vacuum along +z.", "each": [{"state": "the starting surface", "formula": "Cu₃₀Cl₆₀", "bonded_neighbours_Å": {"Cu22": "Cl46 2.28, Cl54 2.28, Cl73 2.28, Cl81 2.28"}, "bonds_that_tie_it_to_the_surface_Å": {"Cu22": [2.28, 2.28, 2.28, 2.28]}, "bader_charges_e": {"Cu22": 1.01}, "moments_muB": {"cell": 30.0, "Cu22": 0.58, "sizes on the other Cu": "0.58 to 0.58"}, "gap_eV": {"r²SCAN+rVV10": 0.87, "HSE06-D3(BJ)": 2.53}, "band_edges_from_the_vacuum_eV": {"r²SCAN+rVV10": {"highest_filled": -7.12, "lowest_empty": -6.25}, "HSE06-D3(BJ)": {"highest_filled": -7.99, "lowest_empty": -5.46}}, "dipole_e_Å": 0.0, "positions_Å": "Cu22 5.84 7.99 13.11; Cl46 7.50 8.77 11.75; Cl54 5.40 6.21 11.75; Cl73 6.27 9.77 14.47; Cl81 4.18 7.21 14.47"}, {"state": "the surface with 1 OH on its Cu atom and 1 Cl fewer", "formula": "Cu₃₀HOCl₅₉", "other_starts_relaxed_by_dft_lie_higher_by_eV": [0.0, 1.38], "bonded_neighbours_Å": {"Cu22": "O90 1.96, Cl72 2.28, Cl53 2.28, Cl80 2.30"}, "bonds_that_tie_it_to_the_surface_Å": {"Cu22": [2.28, 2.28, 2.3]}, "ligands'_bonds_to_metal_atoms_Å": ["OH: O90–Cu18 1.96, O90–Cu22 1.96"], "rise_from_its_starting_place_Å": -0.12, "bader_charges_e": {"Cu22": 1.07, "O90": -1.15, "sum over the ligands": -0.56}, "moments_muB": {"cell": 30.0, "Cu22": 0.61, "O90": 0.17, "sizes on the other Cu": "0.58 to 0.61"}, "gap_eV": {"r²SCAN+rVV10": 0.86, "HSE06-D3(BJ)": 2.53}, "band_edges_from_the_vacuum_eV": {"r²SCAN+rVV10": {"highest_filled": -6.98, "lowest_empty": -6.11}, "HSE06-D3(BJ)": {"highest_filled": -7.84, "lowest_empty": -5.31}}, "dipole_e_Å": 0.14, "positions_Å": "Cu18 7.80 10.55 12.99; Cu22 5.82 8.12 12.99; Cl53 5.39 6.25 11.77; Cl72 7.53 8.74 11.63; Cl80 4.23 7.32 14.46; O90 6.18 9.85 13.86; H91 6.25 9.79 14.83"}, {"state": "H₂O", "formula": "H₂O", "bonded_neighbours_Å": {"H1": "O2 0.96"}, "bader_charges_e": {"H1": 0.57, "O2": -1.14}}, {"state": "HCl", "formula": "HCl", "bonded_neighbours_Å": {"H1": "Cl2 1.28"}, "bader_charges_e": {"H1": 0.29, "Cl2": -0.29}}, {"state": "the surface without its Cu atom and 2 Cl", "formula": "Cu₂₉Cl₅₈", "other_starts_relaxed_by_dft_lie_higher_by_eV": [0.18, 0.59], "bonded_neighbours_Å": {"Cl53": "Cu24 2.13, Cu10 2.65", "Cl45": "Cu18 2.13, Cu6 2.65", "Cu24": "Cl53 2.13, Cl84 2.23, Cl61 2.26, Cl81 2.55", "Cu18": "Cl45 2.13, Cl69 2.23, Cl39 2.26, Cl70 2.55", "Cu10": "Cl54 2.27, Cl51 2.28, Cl62 2.29, Cl59 2.32, Cl53 2.65", "Cu6": "Cl54 2.27, Cl51 2.28, Cl46 2.29, Cl43 2.32, Cl45 2.65"}, "moments_muB": {"cell": 29.0, "sizes on the other Cu": "0.57 to 0.59"}, "gap_eV": {"r²SCAN+rVV10": 0.5, "HSE06-D3(BJ)": 2.05}, "dipole_e_Å": 0.07, "positions_Å": "Cu6 9.26 7.32 13.03; Cu10 7.19 4.78 13.03; Cu18 7.91 10.75 12.78; Cu24 3.55 5.42 12.78; Cl45 7.45 8.87 11.88; Cl53 5.30 6.25 11.88"}, {"state": "CuCl(OH)", "formula": "CuHOCl", "bonded_neighbours_Å": {"Cu1": "O3 1.73, Cl2 2.03"}, "bader_charges_e": {"Cu1": 0.91, "Cl2": -0.49, "O3": -1.0}, "moments_muB": {"molecule": 1.0, "Cu1": 0.49, "O3": 0.31, "Cl2": 0.19}, "homo_lumo_gap_eV": {"r²SCAN+rVV10": 0.94, "HSE06-D3(BJ)": 2.81}, "positions_Å": "Cu1 7.88 7.65 8.49; Cl2 7.76 7.24 6.51; O3 7.96 7.93 10.20; H4 8.25 8.81 10.47"}, {"state": "CuCl₂", "formula": "CuCl₂", "bonded_neighbours_Å": {"Cu1": "Cl2 2.03, Cl3 2.03"}, "bader_charges_e": {"Cu1": 0.87, "Cl3": -0.43}, "moments_muB": {"molecule": 1.0, "Cu1": 0.49, "Cl2": 0.26, "Cl3": 0.26}}]}, "run_times": ["r²SCAN+rVV10 relaxation in our DFT code, with the learned potential PET-MAD choosing the steps, 11 runs (87 to 91 atoms): 189 to 761 s each on 16 vCPUs (AMD EPYC, Intel Xeon).", "r²SCAN+rVV10 single point in our DFT code, with a search for lower electronic states, 11 runs (87 to 91 atoms): 120 to 266 s each on 16 vCPUs (AMD EPYC, AMD EPYC 9755, Intel Xeon 6975P-C).", "search for low forms with the learned potential PET-MAD and D3(BJ), 5 runs (87 to 91 atoms): 768 to 1,837 s each on 16 vCPUs (AMD EPYC).", "search for low forms with the learned potential PET-MAD and D3(BJ) (90 atoms): 885 s on 32 vCPUs (Intel Xeon).", "rev-vdW-DF2 single point in our DFT code, with a search for lower electronic states, 4 runs (87 to 91 atoms): 92 to 228 s each on 16 vCPUs (AMD EPYC, Intel Xeon).", "RPBE single point in our DFT code, with a search for lower electronic states, 4 runs (87 to 91 atoms): 75 to 213 s each on 16 vCPUs (AMD EPYC, Intel Xeon).", "HSE06-D3(BJ) single point in our DFT code, with a search for lower electronic states, 3 runs (87 to 90 atoms): 19 to 24 s each on one H200.", "anneals by molecular dynamics, and relaxations with a learned potential, and not DFT, 3 runs (87 to 91 atoms): 33 to 106 s each on one shared H100.", "HSE06-D3(BJ) single point in our DFT code, with a search for lower electronic states (91 atoms): 757 s on 16 vCPUs (AMD EPYC 9755).", "search for a molecule's low forms with the learned potential OrbMol-v2, 4 runs (2 to 4 atoms): 8 to 17 s each on 8 vCPUs (AMD EPYC, Intel Xeon).", "r²SCAN+rVV10 relaxation of a molecule in our DFT code, with the learned potential OrbMol-v2 choosing the steps, 4 runs (2 to 4 atoms): 13 to 76 s each on 16 vCPUs (AMD EPYC).", "r²SCAN+rVV10 single point of a molecule in our DFT code, with a search for lower electronic states, 4 runs (2 to 4 atoms): 32 to 116 s each on 8 vCPUs (AMD EPYC, AMD EPYC 9755).", "rev-vdW-DF2 single point of a molecule in our DFT code, with a search for lower electronic states, 4 runs (2 to 4 atoms): 18 to 84 s each on 8 vCPUs (AMD EPYC, AMD EPYC 9755).", "RPBE single point of a molecule in our DFT code, with a search for lower electronic states, 4 runs (2 to 4 atoms): 9 to 74 s each on 8 vCPUs (AMD EPYC, AMD EPYC 9755).", "HSE06-D3(BJ) single point of a molecule in our DFT code, with a search for lower electronic states, 2 runs (2 to 3 atoms): 17 to 20 s each on 8 vCPUs (AMD EPYC).", "ωB97M-V single point of a molecule in our DFT code, with a search for lower electronic states, 2 runs (2 to 3 atoms): 60 to 66 s each on 8 vCPUs (AMD EPYC).", "HSE06-D3(BJ) single point of a molecule in our DFT code, with a search for lower electronic states (4 atoms): 43 s on 16 vCPUs (AMD EPYC).", "ωB97M-V single point of a molecule in our DFT code, with a search for lower electronic states (4 atoms): 156 s on 16 vCPUs (Intel Xeon 6975P-C).", "HSE06-D3(BJ) single point of a molecule in our DFT code, with a search for lower electronic states (3 atoms): 17 s on one H200.", "ωB97M-V single point of a molecule in our DFT code, with a search for lower electronic states (3 atoms): 19 s on one H200.", "r²SCAN+rVV10 single point of the bulk crystal in our DFT code, with a search for lower electronic states (3 atoms): 8 s on 16 vCPUs (AMD EPYC).", "rev-vdW-DF2 single point of the bulk crystal in our DFT code, with a search for lower electronic states (3 atoms): 7 s on 16 vCPUs (AMD EPYC).", "RPBE single point of the bulk crystal in our DFT code, with a search for lower electronic states (3 atoms): 7 s on 16 vCPUs (AMD EPYC).", "HSE06-D3(BJ) single point of the bulk crystal in our DFT code, with a search for lower electronic states (3 atoms): 12 s on one H100."]}